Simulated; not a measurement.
{"formula": "LiBaClF2", "space_group": "Cmcm", "property": "orbital make-up of the electronic states", "method": {"name": "r²SCAN, with Löwdin's projections of the states", "program": "our DFT code", "known_error": "In our tests on 61 crystals, our DFT code and VASP agreed within 0.05 eV on a centre and 1 point on a share nine times in ten, but another choice of orbitals often changes a share by 10 to 60% of itself, and typically moves a centre by 0.1 eV, or by 0.3 for an early metal's d and 0.7 for a metal's p."}, "notes": ["Our DFT code projects the states on free atoms' orbitals, made orthogonal by Löwdin's method, and our own script averages over energy, so counts and shares are approximate.", "A shell's centre is the mean energy of the middle 80% of its filled states, over all its element's atoms, and its marks are the means around their 10% and 90% points. Its count includes its share of the bonds, so a formally empty shell has one too.", "What a shell has below the lowest energy that is counted, as in the 2s bands of N, O and F, is left out, so its count can be short.", "Energies are from the valence-band top, and states are counted down to −12 eV, or −17 for Ba 5p. A shell may have gaps between its marks, so its centre is a mean and needn't be a level. Weight in a distant band can pull a mark far out, and the centre too.", "The shares of the highest filled and the lowest empty state are means over any states that are degenerate with them. Those within 0.3 eV can differ, since a flatter band nearby can outweigh that state.", "The empty d shell of Ba is projected on for the shares, and not for the counts.", "The d shell of Ba is wide enough to take in part of the neighbours' states, so its weight in the filled states can be too high.", "These states are calculated without spin–orbit coupling, which would split Ba 5p.", "The remaining notes are on the crystal's structure and ground state.", "The gap of a halide in r²SCAN is typically 25 to 35% too narrow, by our tests."], "caution": "Some of these results are doubtful; see the notes after them.", "structure": {"cell": {"a": 4.122, "b": 11.507, "c": 7.577}, "sites": [["Li", "4a", 0, 0, 0], ["Ba", "4c", 0, 0.2744, 0.25], ["Cl", "4c", 0, 0.5503, 0.25], ["F", "8f", 0, 0.1554, 0.5535]], "relaxed_in": "r²SCAN", "starting_structure": "a calculated one from the Alexandria database"}, "values": {"filled_shells": {"Ba 5p": {"electrons_per_atom": 5.9, "centre_eV": -9.35, "lower_mark_eV": -9.5, "upper_mark_eV": -8.2}, "Cl 3p": {"electrons_per_atom": 5.8, "centre_eV": -0.6, "lower_mark_eV": -1.7, "upper_mark_eV": -0.2}, "F 2p": {"electrons_per_atom": 5.8, "centre_eV": -2.05, "lower_mark_eV": -2.6, "upper_mark_eV": -1.3}}, "shares_within_0.3_eV_of_the_valence_band_top_percent": {"Cl 3p": 90, "F 2p": 8, "Ba 5d": 1, "the rest": 1}, "shares_within_0.3_eV_of_the_conduction_band_bottom_percent": {"Ba 5d": 52, "F 2p": 2, "Cl 3p": 1, "the rest": 46}, "shares_of_the_highest_filled_state_percent": {"Cl 3p": 88, "F 2p": 11, "the rest": 1}, "shares_of_the_lowest_empty_state_percent": {"Ba 5d": 2, "the rest": 98}}, "ground_state": {"method": "r²SCAN", "program": "our DFT code", "energy_above_hull_meV_per_atom": 62, "magnetic_order": "none"}, "notes_on_the_results": {"notes": ["The highest energy at which Ba 5p holds most of the states is −9.06 eV, and the next band begins 6.30 eV above that.", "The rest of the states lies in shells that aren't named, such as most elements' outer s, or in no orbital, as between the atoms. At the conduction-band bottom it is so large that the named shells are a poor description. Most metals' empty p shells aren't projected on, so their neighbours' counts and shares take in part of that weight."]}, "run_times": {"this_property": ["Our DFT code, r²SCAN single point with density of states, 2 runs (10 atoms, 196 k-points, 1,568-point k-mesh for the density of states): 10 to 29 s each on 16 vCPUs.", "Of these, the runs added for the analysis of the shells (methods run: r²SCAN) used 7.7 vCPU-minutes.", "Of these, the runs added for the analysis of the band edges (methods run: r²SCAN) used 2.7 vCPU-minutes.", "A calculation may also rest on runs that weren't added for it."]}}